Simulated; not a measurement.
{"series": "Selective deposition: each precursor on hydroxylated monoclinic ZrO₂(-111), with 4.5 bridging OH per nm²", "what_changes": "the precursor", "about": "These values are gathered from the members' own records, and the series may have further members that aren't given here. A pair of members is compared in the methods that have both. The methods disagree on it if two put it in opposite orders, each by more than any stated margin, and it's otherwise too close to tell if one is within that margin. Signs are counted likewise. A percentage is null where the mean size is within the margin. Agreement between methods doesn't show that they're right.", "quantities": [{"quantity": "the whole molecule's adsorption energy, in eV", "methods_and_checks": ["Plane-wave PAW DFT on slabs in the DFT code. Learned potentials proposed the structures, r²SCAN+rVV10 converged them, and any other method is a single point on those. Energies have no zero-point terms. The fastest of the searched reactions is taken for each member, by transition-state theory at 250 °C and 10 Pa, so its sort can change along the series. No rate can exceed the gas's collisions with a site. A star marks what is bound to the surface, and an amorphous face is one small patch, whose sites may not be typical. A product can fall back until its by-product leaves, or until a further step uses it up, which is assumed to take a second. An H atom that splits off an arriving molecule on a metal is assumed not to return. This method's transition states missed our check against measurements: r²SCAN+rVV10 put 18 of 19, mostly of small molecules on silicon and metals, lower against the gas than experiments do, and was off by 0.38 eV on average (76% of their mean size, or 3.7 decades in a rate at 250 °C), and rev-vdW-DF2 by 0.30 eV (59%). A second check judged r²SCAN+rVV10's mean errors by pass marks that we fixed beforehand. Its measurements are mostly of small molecules, and its desorptions mostly of weakly bound ones, near 200 K. The 55 free-energy barriers to desorption from metals were 22% off, mostly too high, which passes, but is no better than guessing one value for all (rev-vdW-DF2 was 30% off, mostly too low, and misses). Without Au and Ag r²SCAN+rVV10's error is 32%, which would miss. The 31 on bare oxides and graphite were 18% off, which passes (rev-vdW-DF2 was 29% off, and misses). The 20 prefactors of desorption were 1.5 decades off, mostly too high, which only just passes, but is no better than guessing one value for all. The 16 free-energy barriers to a first reaction on metals were 26% off, mostly too low, which misses (rev-vdW-DF2 was 26% off, mostly too low, and misses). The 14 free-energy barriers to a layer's decomposition on metals were 51% off, mostly too high, which misses, and is no better than guessing one value for all (rev-vdW-DF2 was 50% off, and misses). The worst was four times too high, in a perfect layer that left its fragments no free site, and 3 more layers gave no value. The 10 chances that a precursor reacts at a collision were 4.2 decades off, too high in 8, which misses, and is no better than guessing one value for all (rev-vdW-DF2 was 4.0 decades off, too high in 8, and misses). About half of those references are our estimates from the dose that saturates a face, whereas the calculation is for its best site. The 12 chances that H₂ or CH₄ reacts at a collision with a metal were 1.6 decades off, too high in 12, which passes (rev-vdW-DF2 was 1.0 decades off, too high in 10, and passes). The 43 full layers' densities were 27% off, which misses. On metals the outcome was right for 42 of 43 molecules that react on heating, and 18 of 27 that leave whole, which misses. Another 5 of its slowest cases hadn't ended. No rate was checked for a precursor of Mo, Ru or Hf, on a native oxide, or for any precursor on a layer. These are calculated steps on ideal slabs, and no forecast of whether or where a film grows, even where the methods agree. A rule that we built on such steps called 22 of 50 published cases of selective deposition rightly (44%), where always saying “no selectivity” gets 25."], "members": [{"member": "Hf(NMe₂)₄ [tetrakis(dimethylamido)hafnium]", "note": "The face has rearranged under the bound molecule, in that 1 of its Zr–O bonds parted. The binding includes that, and no barrier to it was searched for.", "r²SCAN+rVV10": -2.99, "rev-vdW-DF2": -2.35, "optB88-vdW": -2.74, "HSE06-D3(BJ)": -3.18, "ωB97M-V": -3.26}, {"member": "Hf(NO₃)₄ [tetrakis(nitrato)hafnium]", "note": "The face has rearranged under the bound molecule, in that 1 of its Zr–O bonds parted. The binding includes that, and no barrier to it was searched for. The bound molecule has a bond far longer than in the gas (Hf–O, by 63%), so it's only loosely called whole. Its binding, and the barriers that count from it, are those of a molecule that has already opened or partly come apart.", "r²SCAN+rVV10": -3.73, "rev-vdW-DF2": -3.12, "optB88-vdW": -3.48, "HSE06-D3(BJ)": -3.84, "ωB97M-V": -3.94}, {"member": "Hf(OtBu)₄ [tetrakis(tert-butoxo)hafnium]", "note": "The face has rearranged under the bound molecule, in that 1 of its Zr–O bonds parted. The binding includes that, and no barrier to it was searched for.", "r²SCAN+rVV10": -2.63, "rev-vdW-DF2": -1.98, "optB88-vdW": -2.65, "HSE06-D3(BJ)": -2.89, "ωB97M-V": -2.95}, {"member": "HfCl₄ [hafnium tetrachloride]", "note": "The face has rearranged under the bound molecule, in that 1 of its Zr–O bonds parted. The binding includes that, and no barrier to it was searched for.", "r²SCAN+rVV10": -3.46, "rev-vdW-DF2": -2.94, "optB88-vdW": -3.14, "HSE06-D3(BJ)": -3.88, "ωB97M-V": -3.7}, {"member": "HfCp(OMe)₃ [(cyclopentadienyl)trimethoxohafnium]", "note": "The face has rearranged under the bound molecule, in that 1 of its Zr–O bonds parted. The binding includes that, and no barrier to it was searched for.", "r²SCAN+rVV10": -3.55, "rev-vdW-DF2": -2.98, "optB88-vdW": -3.3, "HSE06-D3(BJ)": -3.74, "ωB97M-V": -3.74}, {"member": "HfCpCl₃ [trichloro(cyclopentadienyl)hafnium]", "note": "The face has rearranged under the bound molecule, in that 1 of its Zr–O bonds parted. The binding includes that, and no barrier to it was searched for.", "r²SCAN+rVV10": -2.94, "rev-vdW-DF2": -2.46, "optB88-vdW": -2.7, "HSE06-D3(BJ)": -3.31, "ωB97M-V": -3.18}, {"member": "HfCp₂Cl₂ [dichlorobis(cyclopentadienyl)hafnium]", "note": "The face has rearranged under the bound molecule, in that 1 of its Zr–O bonds parted. The binding includes that, and no barrier to it was searched for.", "r²SCAN+rVV10": -1.6, "rev-vdW-DF2": -1.35, "optB88-vdW": -1.61, "HSE06-D3(BJ)": -1.99, "ωB97M-V": -1.76}, {"member": "HfCp₂Me₂ [bis(cyclopentadienyl)dimethylhafnium]", "note": "The face has rearranged under the bound molecule, in that 1 of its Zr–O bonds parted. The binding includes that, and no barrier to it was searched for.", "r²SCAN+rVV10": -1.08, "rev-vdW-DF2": -0.9, "HSE06-D3(BJ)": -1.4, "ωB97M-V": -1.12}, {"member": "HfI₄ [hafnium tetraiodide]", "note": "The face has rearranged under the bound molecule, in that 1 of its Zr–O bonds parted. The binding includes that, and no barrier to it was searched for.", "r²SCAN+rVV10": -3.29, "rev-vdW-DF2": -2.76, "optB88-vdW": -2.96, "HSE06-D3(BJ)": -4.13, "ωB97M-V": -3.66}, {"member": "Mo(CO)₆ [hexacarbonylmolybdenum]", "r²SCAN+rVV10": -0.72, "rev-vdW-DF2": -0.51, "optB88-vdW": -0.73, "HSE06-D3(BJ)": -0.83, "ωB97M-V": -0.76}, {"member": "Mo(C₆H₆)₂ [bis(benzene)molybdenum]", "r²SCAN+rVV10": -0.92, "rev-vdW-DF2": -0.74, "optB88-vdW": -0.94, "HSE06-D3(BJ)": -1.08, "ωB97M-V": -0.99}, {"member": "Mo(MeCp)(CO)₂(NO) [dicarbonyl(methylcyclopentadienyl)(nitrosyl)molybdenum]", "r²SCAN+rVV10": -1.08, "rev-vdW-DF2": -0.82, "optB88-vdW": -1.08, "HSE06-D3(BJ)": -1.22}, {"member": "Mo(PhEt)₂ [bis(ethylbenzene)molybdenum]", "rev-vdW-DF2": -0.91, "optB88-vdW": -1.26, "HSE06-D3(BJ)": -1.43, "ωB97M-V": -1.32}, {"member": "MoCl₅ [molybdenum pentachloride]", "note": "The face has rearranged under the bound molecule, in that 1 of its Zr–O and 1 of its O–H bonds parted. The binding includes that, and no barrier to it was searched for. D3's coefficients for Mo switch near these structures, by a step of about 0.11 eV for each such atom, so HSE06-D3(BJ)'s values are less sure.", "r²SCAN+rVV10": -3.32, "rev-vdW-DF2": -2.8, "optB88-vdW": -3.0, "HSE06-D3(BJ)": -3.8, "ωB97M-V": -3.63}, {"member": "MoCp₂H₂ [bis(cyclopentadienyl)dihydridomolybdenum]", "note": "The face has rearranged under the bound molecule, in that 1 of its Zr–O bonds parted. The binding includes that, and no barrier to it was searched for.", "r²SCAN+rVV10": -1.02, "rev-vdW-DF2": -0.85, "optB88-vdW": -1.06, "HSE06-D3(BJ)": -1.21, "ωB97M-V": -1.12}, {"member": "MoOCl₄ [tetrachlorooxomolybdenum]", "note": "The face has rearranged under the bound molecule, in that 1 of its Zr–O bonds parted. The binding includes that, and no barrier to it was searched for.", "r²SCAN+rVV10": -2.44, "rev-vdW-DF2": -2.02, "optB88-vdW": -2.21, "HSE06-D3(BJ)": -2.78, "ωB97M-V": -2.67}, {"member": "MoOF₄ [tetrafluorooxomolybdenum]", "note": "The face has rearranged under the bound molecule, in that 1 of its Zr–O bonds parted. The binding includes that, and no barrier to it was searched for.", "r²SCAN+rVV10": -3.1, "rev-vdW-DF2": -2.55, "optB88-vdW": -2.73, "HSE06-D3(BJ)": -3.17, "ωB97M-V": -3.14}, {"member": "MoO₂(acac)₂ [bis(acetylacetonato)dioxomolybdenum]", "note": "The face has rearranged under the bound molecule, in that 1 of its Zr–O bonds parted. The binding includes that, and no barrier to it was searched for. D3's coefficients for Mo switch near these structures, by a step of about 0.12 eV for each such atom, so HSE06-D3(BJ)'s values are less sure.", "r²SCAN+rVV10": -2.19, "rev-vdW-DF2": -1.69, "optB88-vdW": -2.02, "HSE06-D3(BJ)": -2.16, "ωB97M-V": -2.06}, {"member": "MoO₂Br₂ [dibromodioxomolybdenum]", "note": "The face has rearranged under the bound molecule, in that 1 of its Zr–O bonds parted. The binding includes that, and no barrier to it was searched for. The bound molecule has a bond far longer than in the gas (Mo–Br, by 27%), so it's only loosely called whole.", "r²SCAN+rVV10": -2.69, "rev-vdW-DF2": -2.19, "optB88-vdW": -2.36, "HSE06-D3(BJ)": -2.95, "ωB97M-V": -2.77}, {"member": "MoO₂Cl₂ [dichlorodioxomolybdenum]", "note": "The face has rearranged under the bound molecule, in that 1 of its Zr–O bonds parted. The binding includes that, and no barrier to it was searched for.", "r²SCAN+rVV10": -2.68, "rev-vdW-DF2": -2.22, "optB88-vdW": -2.38, "HSE06-D3(BJ)": -2.89, "ωB97M-V": -2.69}, {"member": "Ru(C₆H₆)(chd) [(benzene)(1,3-cyclohexadiene)ruthenium]", "r²SCAN+rVV10": -0.99, "rev-vdW-DF2": -0.78, "optB88-vdW": -1.03, "HSE06-D3(BJ)": -1.2, "ωB97M-V": -1.11}, {"member": "Ru(EtCp)(NC₄H₄) [(ethylcyclopentadienyl)(pyrrolyl)ruthenium]", "r²SCAN+rVV10": -1.67, "rev-vdW-DF2": -1.43, "optB88-vdW": -1.71, "HSE06-D3(BJ)": -1.86, "ωB97M-V": -1.8}, {"member": "Ru(EtCp)(dmpd) [(2,4-dimethylpentadienyl)(ethylcyclopentadienyl)ruthenium]", "r²SCAN+rVV10": -1.05, "rev-vdW-DF2": -0.84, "optB88-vdW": -1.12, "HSE06-D3(BJ)": -1.25, "ωB97M-V": -1.15}, {"member": "Ru(EtCp)₂ [bis(ethylcyclopentadienyl)ruthenium]", "r²SCAN+rVV10": -1.09, "rev-vdW-DF2": -0.88, "optB88-vdW": -1.15, "HSE06-D3(BJ)": -1.31}, {"member": "Ru(acac)₂(CO)₂ [bis(acetylacetonato)dicarbonylruthenium]", "note": "The bound molecule comes within 2.4 Å of its periodic image, so its energy includes that contact. The face has rearranged under the bound molecule, in that 1 of its Zr–O bonds parted. The binding includes that, and no barrier to it was searched for. The bound molecule has a bond far longer than in the gas (Ru–O, by 90%), so it's only loosely called whole. Its binding, and the barriers that count from it, are those of a molecule that has already opened or partly come apart. D3's coefficients for Ru switch near these structures, by a step of about 0.12 eV for each such atom, so HSE06-D3(BJ)'s values are less sure.", "r²SCAN+rVV10": -2.11, "rev-vdW-DF2": -1.64, "optB88-vdW": -2.1, "HSE06-D3(BJ)": -2.32, "ωB97M-V": -2.26}, {"member": "Ru(acac)₃ [tris(acetylacetonato)ruthenium]", "note": "The lowest pose, at -2.28 eV in r²SCAN+rVV10, has one of the molecule's own bonds open. It isn't taken as the bound molecule, as a reaction's path opens such a bond on its way. That can be easy, and a molecule that settles in that pose is held more firmly, and may face higher barriers, than is given.", "r²SCAN+rVV10": -1.35, "rev-vdW-DF2": -1.08, "optB88-vdW": -1.48, "HSE06-D3(BJ)": -1.64}, {"member": "Ru(chd)(CO)₃ [tricarbonyl(1,3-cyclohexadiene)ruthenium]", "r²SCAN+rVV10": -0.89, "rev-vdW-DF2": -0.66, "optB88-vdW": -0.9, "HSE06-D3(BJ)": -1.0, "ωB97M-V": -0.91}, {"member": "Ru(cymene)(chd) [(1,3-cyclohexadiene)(p-cymene)ruthenium]", "r²SCAN+rVV10": -1.2, "optB88-vdW": -1.3, "HSE06-D3(BJ)": -1.48, "ωB97M-V": -1.35}, {"member": "Ru(dmbd)(CO)₃ [tricarbonyl(2,3-dimethylbutadiene)ruthenium]", "r²SCAN+rVV10": -0.94, "rev-vdW-DF2": -0.74, "optB88-vdW": -1.0, "HSE06-D3(BJ)": -1.12, "ωB97M-V": -1.02}, {"member": "Ru(dmpd)₂ [bis(2,4-dimethylpentadienyl)ruthenium]", "r²SCAN+rVV10": -1.11, "rev-vdW-DF2": -0.87, "optB88-vdW": -1.16, "HSE06-D3(BJ)": -1.32, "ωB97M-V": -1.22}, {"member": "Ru(tmm)(CO)₃ [tricarbonyl(trimethylenemethane)ruthenium]", "r²SCAN+rVV10": -0.78, "rev-vdW-DF2": -0.59, "optB88-vdW": -0.81, "HSE06-D3(BJ)": -0.89, "ωB97M-V": -0.82}, {"member": "RuCpEt(CO)₂ [dicarbonyl(cyclopentadienyl)(ethyl)ruthenium]", "note": "D3's coefficients for Ru switch near these structures, by a step of about 0.12 eV for each such atom, so HSE06-D3(BJ)'s values are less sure.", "r²SCAN+rVV10": -0.96, "rev-vdW-DF2": -0.71, "HSE06-D3(BJ)": -1.05, "ωB97M-V": -0.96}, {"member": "RuCp₂ [bis(cyclopentadienyl)ruthenium]", "r²SCAN+rVV10": -0.89, "rev-vdW-DF2": -0.71, "optB88-vdW": -0.91, "HSE06-D3(BJ)": -1.07}, {"member": "RuO₄ [ruthenium tetroxide]", "note": "The face has rearranged under the bound molecule, in that 1 of its Zr–O bonds parted. The binding includes that, and no barrier to it was searched for.", "r²SCAN+rVV10": -1.44, "rev-vdW-DF2": -1.08, "optB88-vdW": -1.22, "HSE06-D3(BJ)": -1.3}, {"member": "Zr(NMe₂)₄ [tetrakis(dimethylamido)zirconium]", "note": "The face has rearranged under the bound molecule, in that 1 of its Zr–O bonds parted. The binding includes that, and no barrier to it was searched for.", "r²SCAN+rVV10": -3.07, "rev-vdW-DF2": -2.44, "optB88-vdW": -2.83, "HSE06-D3(BJ)": -3.25, "ωB97M-V": -3.32}]}, {"quantity": "the energy of the fastest reaction's top, from the reactants, in eV"}, {"quantity": "the fastest reaction's barrier from the bound molecule, in eV"}, {"quantity": "the fastest reaction's effective free-energy barrier G at 250 °C and 10 Pa, in eV, such that its rate for a site is (kT/h) exp(−G/kT)"}]}